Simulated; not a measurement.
{"material": "amorphous Ge₂₃Te₆₀Se₁₇", "family": "infrared chalcogenide glasses", "design": {"base": "Te", "second": "Ge", "second_percent": 23, "third": "Se", "third_percent": 17, "fourth": null, "fourth_percent": 0}, "nominal_atomic_percent": {"Ge": 23.0, "Se": 17.0, "Te": 60.0}, "method": "One cell of this glass, which learned potentials quenched from the melt and DFT then relaxed. One cell's values scatter about the glass's. The melts were cooled under a load, which was chosen to bring six trial glasses near their measured densities. So fast a quench leaves more disorder than a real glass has, and the composition may really crystallise or unmix. VASP then calculated the cells in r²SCAN+rVV10 at one k-point, without spin. A cell counts as relaxed if no force is over 0.15 eV/Å. A learned potential proposes how the ions follow a strain or a field, and directions in which it slides are pinned. That can leave one cell's modulus a fifth too high. The moduli are Voigt's averages, an upper bound. Neighbours are counted within 0.4 Å of the sum of their covalent radii but not across four-membered rings, and their means are over the atoms. The mean bond length averages each kind of bond's median. The formation energy is from the elements' crystals and molecules, whose runs had their own cutoff and k-meshes, with no correction. The electrons' responses are plain r²SCAN's. The spectrum is of independent electrons on a finer mesh, with the empty bands raised by HSE06's shift. Tauc's line is fitted where α is 100,000 to 400,000 per cm. The index is at 1550 nm, from that spectrum alone. The index leaves out the defects' absorption, below the Tauc gap or under 0.25 eV in r²SCAN. A nearly gapless cell's index can be a fifth from the others'.", "check_against_measurements": {"summary": "Against measurements on chalcogenide films and glasses, this method's mean error, and its root-mean-square error in a change, were: density 3% low and 4% (32 cases, and 1 with no value); Young's modulus 14% low and 20% (32 cases); index 7% high and 11% (18 cases); dielectric constant κ 4% high and 24% (8 cases, and 2 with no value); Tauc gap 22% low and 29% (27 cases). Over amorphous materials of all sorts, they were 1% high and 2% for 50 bond lengths, and 1% high and 13% for 53 coordination numbers. Between like materials the Tauc gap did no better than predicting no change. There were too few cases to judge dielectric constant κ. No formation energy or thermal conductivity was compared.", "properties": {"density": {"bar": "met", "least_change_taken_as_resolved": "10%"}, "Young's modulus": {"bar": "missed, with an error in a change of 20%, against a bar of 13% and 44% for predicting no change", "least_change_taken_as_resolved": "22%"}, "refractive index": {"bar": "missed, with an error in a change of 11%, against a bar of 3.5% and 22% for predicting no change", "least_change_taken_as_resolved": "13%"}, "mean bond length": {"bar": "missed, with an error in a change of 2.7% among films, against a bar of 2% and 22% for predicting no change", "least_change_taken_as_resolved": "4%"}, "mean coordination number": {"bar": "missed, with an error in a change of 13% (15% among films), against a bar of 10% and 69% for predicting no change", "least_change_taken_as_resolved": "17%"}}, "failed": {"Tauc gap, between like materials": "an error in a change of 29%, against a bar of 9% and 24% for predicting no change"}}, "atoms_in_the_cell": {"Ge": 23, "Se": 17, "Te": 60}, "density_g_per_cm3": 5.081, "youngs_modulus_gpa": 16.763, "mean_coordination": 2.56, "mean_bond_length_angstrom": 2.617, "formation_energy_ev_per_atom": 0.01, "refractive_index": 3.662, "tauc_gap_ev": 0.815, "bulk_modulus_gpa": 13.723, "shear_modulus_gpa": 6.465, "hse06_gap_between_levels_at_gamma_ev": 1.009, "failures": ["It gave no response to a field. The electrons didn't reach self-consistency."], "structure_from_the_learned_potential": {"cubic_cell_side_angstrom": 15.072, "positions_angstrom": {"Ge": [[3.493, 5.697, 11.867], [14.492, 2.921, 1.312], [1.202, 11.686, 4.549], [0.253, 6.378, 2.898], [14.824, 4.205, 7.993], [9.351, 1.149, 10.867], [6.01, 13.292, 14.043], [2.364, 1.296, 8.439], [8.935, 3.918, 1.764], [1.764, 4.267, 10.824], [11.901, 5.358, 2.449], [11.199, 11.305, 3.292], [7.846, 4.539, 11.807], [11.41, 10.149, 6.686], [12.013, 4.755, 5.917], [6.838, 14.466, 2.575], [6.154, 1.74, 9.783], [8.965, 12.69, 6.01], [6.301, 13.547, 8.293], [3.187, 14.005, 0.81], [2.561, 7.092, 14.57], [2.92, 14.69, 5.618], [0.324, 14.568, 2.435]], "Se": [[8.907, 14.06, 1.408], [10.589, 2.619, 0.569], [3.432, 12.479, 4.68], [9.679, 6.126, 2.247], [2.665, 14.044, 8.078], [3.659, 5.01, 14.159], [14.166, 5.693, 6.269], [8.716, 13.54, 8.206], [8.263, 2.149, 8.839], [5.78, 14.53, 10.385], [12.725, 10.174, 4.73], [11.836, 3.483, 3.925], [1.744, 5.295, 8.692], [9.082, 10.316, 6.166], [12.61, 11.652, 1.449], [13.082, 7.162, 3.353], [14.918, 13.682, 4.603]], "Te": [[12.887, 4.165, 9.774], [14.867, 12.655, 7.837], [5.855, 10.95, 8.356], [3.25, 11.974, 11.614], [12.077, 13.27, 11.574], [12.505, 14.646, 14.109], [12.022, 0.588, 10.083], [13.128, 0.701, 1.936], [6.685, 12.863, 4.765], [14.622, 4.923, 11.996], [13.544, 8.516, 11.768], [10.764, 13.701, 4.445], [4.61, 2.61, 7.793], [4.229, 8.999, 0.199], [3.865, 14.678, 13.475], [12.46, 4.325, 0.045], [9.557, 10.032, 10.296], [0.898, 3.868, 3.393], [5.818, 1.991, 3.058], [11.839, 14.98, 7.299], [10.808, 11.664, 14.532], [5.503, 7.487, 6.431], [5.725, 0.164, 6.26], [5.865, 2.827, 12.126], [10.81, 8.308, 12.049], [6.731, 4.235, 0.433], [9.759, 9.249, 0.204], [5.318, 12.471, 1.41], [0.619, 10.297, 6.685], [13.599, 1.918, 12.91], [11.207, 2.903, 7.527], [8.963, 12.201, 11.964], [5.469, 9.489, 4.463], [11.458, 7.948, 8.078], [1.891, 7.878, 4.218], [2.813, 4.643, 5.526], [14.56, 10.57, 13.361], [6.4, 11.152, 12.655], [2.155, 7.957, 12.149], [10.183, 6.656, 6.002], [0.915, 12.731, 0.689], [3.309, 10.491, 9.203], [8.969, 10.018, 2.76], [5.238, 7.161, 10.575], [0.103, 6.956, 0.373], [0.486, 12.371, 11.538], [4.663, 4.81, 3.513], [0.84, 1.913, 14.408], [7.701, 6.198, 13.829], [0.314, 1.868, 6.977], [7.99, 14.999, 14.282], [12.128, 12.061, 8.345], [5.994, 8.126, 2.094], [6.878, 5.512, 5.156], [1.119, 10.055, 2.549], [8.442, 2.562, 3.938], [2.59, 0.974, 2.348], [7.348, 5.748, 9.561], [2.054, 1.684, 10.958], [10.213, 3.518, 11.846]]}}, "structure_relaxed_by_dft": {"cubic_cell_side_angstrom": 15.163, "positions_angstrom": {"Ge": [[3.549, 5.833, 11.928], [14.473, 2.711, 1.231], [1.433, 11.612, 4.585], [15.144, 6.582, 2.554], [14.866, 4.423, 8.078], [9.399, 1.09, 10.869], [6.101, 13.313, 14.283], [2.362, 1.435, 8.512], [8.867, 3.89, 1.75], [1.817, 4.367, 10.936], [11.861, 5.367, 2.478], [11.341, 11.253, 3.329], [7.901, 4.427, 11.93], [11.524, 10.258, 6.833], [12.074, 4.914, 5.983], [6.996, 14.498, 2.498], [6.111, 1.848, 9.883], [9.087, 12.887, 6.005], [6.434, 13.85, 8.278], [3.38, 13.863, 1.465], [2.404, 7.303, 14.584], [2.834, 14.919, 5.631], [0.232, 14.554, 2.644]], "Se": [[9.151, 14.405, 1.396], [10.598, 2.532, 0.707], [3.518, 12.703, 4.658], [9.619, 6.09, 2.268], [2.49, 14.309, 8.053], [3.455, 5.18, 14.258], [14.247, 5.845, 6.255], [8.869, 13.918, 8.116], [8.285, 2.239, 8.961], [5.937, 14.656, 10.421], [12.862, 10.237, 4.877], [11.846, 3.563, 4.042], [1.775, 5.36, 8.778], [9.214, 10.525, 6.278], [12.747, 11.608, 1.461], [12.942, 7.309, 3.214], [15.083, 13.504, 4.788]], "Te": [[12.963, 4.315, 9.869], [0.994, 11.161, 8.703], [5.656, 11.354, 7.97], [3.152, 12.784, 11.92], [11.995, 13.389, 11.525], [12.22, 14.892, 13.887], [12.114, 0.547, 9.955], [13.143, 0.647, 2.224], [6.811, 13.041, 4.791], [14.805, 4.967, 12.203], [13.675, 9.131, 11.252], [10.907, 13.685, 4.349], [4.585, 2.749, 7.741], [4.274, 9.011, 0.156], [3.906, 14.757, 14.007], [12.475, 4.242, 0.105], [9.472, 10.105, 10.431], [0.647, 4.086, 2.99], [5.74, 1.883, 2.922], [12.247, 14.406, 7.421], [10.931, 11.771, 14.716], [5.044, 7.533, 6.36], [5.725, 0.329, 6.26], [5.945, 2.737, 12.378], [11.099, 8.562, 12.028], [6.668, 4.366, 0.43], [9.918, 9.299, 0.204], [5.971, 12.224, 1.432], [1.171, 9.682, 6.37], [13.682, 2.038, 12.884], [11.458, 3.077, 7.648], [8.9, 12.311, 12.022], [5.413, 9.493, 4.419], [11.326, 8.009, 8.145], [1.91, 7.727, 3.764], [2.678, 3.625, 5.499], [14.733, 10.844, 13.177], [6.372, 11.248, 12.72], [2.211, 8.108, 12.103], [10.23, 6.787, 5.937], [0.906, 12.805, 0.824], [3.587, 10.621, 9.664], [9.102, 10.018, 2.747], [5.434, 7.161, 10.718], [15.017, 7.286, 0.062], [0.45, 13.092, 11.769], [4.525, 4.596, 3.72], [0.759, 1.631, 14.54], [7.76, 6.19, 13.867], [0.196, 2.017, 7.183], [7.954, 0.028, 14.431], [12.752, 11.889, 8.53], [5.85, 7.997, 2.126], [6.652, 5.567, 5.317], [1.257, 10.24, 2.374], [8.233, 2.583, 3.933], [2.192, 1.122, 2.388], [7.261, 5.435, 9.599], [2.256, 1.779, 11.065], [10.263, 3.411, 12.018]]}}, "run_times": ["melt and quench on a learned NEP in LAMMPS, and an anneal on PET-MAD-S 1.6, 6 runs (100 atoms): 1,023 to 1,561 s each on 4 vCPUs (AMD EPYC).", "r²SCAN+rVV10 relaxation in VASP, 6 runs (100 atoms): 924 to 3,063 s each on 16 vCPUs (AMD EPYC, Intel Xeon).", "r²SCAN response to a field in VASP, 2 runs (100 atoms): 3,524 to 11,043 s each on 16 vCPUs (AMD EPYC).", "r²SCAN+rVV10 force constants in VASP, 2 runs (100 atoms): 782 to 824 s each on 16 vCPUs (AMD EPYC).", "r²SCAN+rVV10 elastic constants in VASP, 6 runs (100 atoms): 967 to 1,757 s each on 16 vCPUs (AMD EPYC, Intel Xeon).", "HSE06 levels in VASP, 4 runs (100 atoms): 238 to 324 s each on 16 vCPUs (AMD EPYC).", "r²SCAN optical spectrum in VASP, 4 runs (100 atoms): 603 to 1,152 s each on 16 vCPUs (AMD EPYC).", "r²SCAN response to a field in VASP, with no result, 2 runs: 134 to 8,214 s each on 16 vCPUs (AMD EPYC)."]}